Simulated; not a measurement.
{"formula": "Ca2AgZn16", "space_group": "R3m", "property": "plasma frequency and Fermi velocity", "method": {"name": "r²SCAN", "program": "The DFT code and BoltzTraP2 26.3.1", "known_error": "In our tests on 28 metals, its plasma frequencies missed the measured ones by 13% in the median and were mostly too high, most of all in the magnets Fe and FeSn, at 1.7 and 2.6 times the measured."}, "notes": ["BoltzTraP2 interpolated the bands from 3984 irreducible k-points. The sums over the Fermi surface are at 300 K, without spin–orbit coupling. The plasma frequency is Drude's, unscreened. All electrons are taken to have one mean free path λ, which isn't calculated. Correlations that make electrons heavier are left out."], "values": {"plasma_frequency_eV": 4.71, "rms_fermi_velocity_1e5_m_per_s": 6.76, "resistivity_times_mean_free_path_1e-16_ohm_m2": 16.0, "lowest_plasma_frequency_eV": 4.44, "highest_plasma_frequency_eV": 5.21, "resistivity_times_mean_free_path_along_best_axis_1e-16_ohm_m2": 13.6, "resistivity_times_mean_free_path_along_worst_axis_1e-16_ohm_m2": 17.5}, "structure": {"cell": {"a": 8.992, "c": 12.989}, "sites": [["Ca", "3a", 0, 0, 0], ["Ca", "3a", 0, 0, 0.3187], ["Ag", "3a", 0, 0, 0.5596], ["Zn", "3a", 0, 0, 0.7662], ["Zn", "9b", 0.1631, 0.8369, 0.1462], ["Zn", "9b", 0.1682, 0.8318, 0.492], ["Zn", "9b", 0.1699, 0.8301, 0.8379], ["Zn", "18c", 0.0364, 0.3694, 0.3251]], "relaxed_in": "r²SCAN", "starting_structure": "a calculated one from the Alexandria database"}, "ground_state": {"method": "r²SCAN", "program": "dft", "energy_above_hull_meV_per_atom": 14, "magnetic_order": "none"}, "notes_on_the_results": {"notes": ["The plasma frequency is 4.44 eV in the ab plane and 5.21 along c, with a root mean square of 4.71. On their own k-mesh, these sums have 0.30 states per eV and atom at the Fermi level.", "The resistivity times λ is 17.5 × 10⁻¹⁶ Ω m² in the ab plane and 13.6 along c, with a harmonic mean of 16.0."]}, "run_times": {"this_property": ["r²SCAN single point with band energies, 13 runs (19 atoms, 175 k-points): from 25 s (bands at 98 k-points) to 5.3 min (bands at 1,572 k-points) on 16 vCPUs, summing to 29 min.", "BoltzTraP2, band interpolation and Boltzmann transport, 5 runs (19 atoms): from 3 s (5 bands, 44 irreducible k-points) to 25 s (7 bands, 1,572 irreducible k-points) on 4 vCPUs (AMD EPYC), summing to 48 s.", "BoltzTraP2, band interpolation and Boltzmann transport (19 atoms, 7 bands, 3,984 irreducible k-points): 71 s on 32 vCPUs (AMD EPYC).", "Together these used 8.5 vCPU-hours."]}}